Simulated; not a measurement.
{"formula": "CaY2Zn", "space_group": "P4/mmm", "property": "relaxed structure and formation energy", "method": {"name": "r²SCAN", "program": "dft", "known_error": "On alloys and other crystals with few anions or none in our tests, it missed measured formation enthalpies by 0.05 eV per atom and volumes by 1.5% on average. Its competing phases and elements may have used any of our builds. Put on one zero, their energies agreed within 0.13 meV per atom in nine of ten, but about one magnetic run in fifty ended in another state."}, "notes": ["A learned potential took the relaxation's first steps, and DFT finished it. No distortion of lower symmetry was looked for, except any that an order of spins or orbitals brings, so the crystal may be unstable against one.", "The hull is built from a list of measured and predicted phases of these elements, in the same method. Most of those were relaxed by a learned potential and then loosely by DFT, which in a few left the potential's cell as it was.", "In our tests the cohesive energies of 22 transition metals missed by 0.4 eV per atom on average, and a compound carries its elements' errors in proportion.", "The states at the Fermi level are averaged over about 0.1 eV.", "The formation energy is relative to fcc Ca, hcp Y (ferromagnetic in r²SCAN, unlike the real metal; the moments lower that metal by about 40 meV per Y atom) and hcp Zn.", "Our list of phases has no other structure of this formula, so none was compared."], "caution": "Some of these results are doubtful; see the notes after them.", "structure": {"cell": {"a": 3.619, "c": 9.247}, "sites": [["Ca", "1a", 0, 0, 0], ["Y", "2h", 0.5, 0.5, 0.3188], ["Zn", "1b", 0, 0, 0.5]], "relaxed_in": "r²SCAN", "before_relaxation": {"source": "a calculated one from the Alexandria database", "space_group": "P4/mmm", "cell": {"a": 3.632, "c": 9.096}, "sites": [["Ca", "1a", 0, 0, 0], ["Y", "2h", 0.5, 0.5, 0.3138], ["Zn", "1b", 0, 0, 0.5]]}}, "values": {"formation_energy_eV_per_atom": -0.133, "energy_above_hull_meV_per_atom": 72, "cohesive_energy_eV_per_atom": 3.08, "band_gap_eV": 0.0, "states_at_fermi_level_per_eV_per_atom": 0.53, "unenhanced_sommerfeld_coefficient_mJ_per_K2_per_mol_of_atoms": 1.24, "density_g_per_cm3": 3.88, "volume_Å3_per_atom": 30.28, "magnetic_order": "antiferromagnetic", "kind_of_order_is_decided_in_this_method": true, "net_moment_μB_per_formula_unit": 0.0, "dimensions_of_bonding": 3, "is_polar": false, "nearest_neighbours_Å": {"Y–Zn": 3.06, "Ca–Ca": 3.62}, "neighbours": {"Ca": "4 Ca at 3.62 Å and 8 Y at 3.90 Å [cuboctahedron]", "Y": "4 Zn at 3.06 Å, 5 Y (1 at 3.35 and 4 at 3.62 Å) and 4 Ca at 3.90 Å", "Zn": "8 Y at 3.06 Å [cube]"}, "shortest_distances_of_other_pairs_Å": {"Zn–Zn": 3.62}, "lowest_mixture_of_other_formulas": [{"formula": "Y2Zn", "space_group": "Pnma", "share_of_atoms": 0.75, "formation_energy_eV_per_atom": -0.273, "structure_is_from": "OQMD"}, {"formula": "Ca", "share_of_atoms": 0.25}], "energy_above_that_mixture_meV_per_atom": 72}, "notes_on_the_results": {"notes": ["Only some starts reach its moments, and DFT often gives such a metal moments that the real one lacks, so this one's may not be real."]}, "run_times": {"relaxation_and_ground_state": ["The learned potential PET-MAD, first guess at the structure, which DFT may not use (4 atoms): 11 s on 4 vCPUs (AMD EPYC).", "r²SCAN single point, 17 runs: from 6 s (4 atoms, 384 k-points, light settings) to 33 s (4 atoms, 384 k-points, spin-polarised, light settings) on 4 vCPUs (AMD EPYC), summing to 4.8 min.", "r²SCAN single point (8 atoms, 972 k-points, spin-polarised): 19 s on 16 vCPUs (AMD EPYC).", "r²SCAN relaxation (4 atoms, 300 k-points, spin-polarised, 4 steps): 19 s on 4 vCPUs (AMD EPYC).", "r²SCAN relaxation, 3 runs: from 10 s (4 atoms, 1,620 k-points, 5 steps) to 16 s (4 atoms, 1,944 k-points, 5 steps) on 16 vCPUs (AMD EPYC), summing to 39 s.", "r²SCAN single point with band energies (8 atoms, 972 k-points, bands at 111 k-points, spin-polarised): 26 s on 16 vCPUs (AMD EPYC).", "Together these used 44 vCPU-minutes."]}}